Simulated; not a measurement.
{"formula": "NaTl2Rh3O8", "space_group": "R3m", "property": "electric field gradients and quadrupole couplings", "method": {"name": "r²SCAN", "program": "dft", "known_error": "In our tests on 74 crystals, 83 quadrupole couplings of various elements lay typically 10% from the measured ones, and within 25% four times in five, though small ones can be far off."}, "notes": ["The gradients are for atoms at rest. Vzz is the tensor's principal value of largest size. A coupling is the size of eQVzz/h, for the isotope's tabulated quadrupole moment Q (Stone, IAEA, INDC(NDS)-0833, 2021). A site's number counts its element's sites in the structure's order.", "Spin–orbit coupling is left out, which can move the gradients at and beside Tl. In our tests it moved some heavy elements' by next to nothing, and Bi's in Bi₂Se₃ by over half.", "We haven't compared a gradient at Tl1 and Tl2 with measurement, so the known error doesn't cover it."], "caution": "Some of these results are doubtful; see the notes after them.", "structure": {"cell": {"a": 6.234, "c": 16.488}, "sites": [["Na", "3a", 0, 0, 0], ["Tl", "3a", 0, 0, 0.2517], ["Tl", "3a", 0, 0, 0.6282], ["Rh", "9b", 0.1697, 0.8303, 0.4587], ["O", "3a", 0, 0, 0.3989], ["O", "3a", 0, 0, 0.8547], ["O", "9b", 0.1495, 0.8505, 0.7272], ["O", "9b", 0.1866, 0.8134, 0.1927]], "relaxed_in": "r²SCAN", "starting_structure": "a calculated one from the Alexandria database"}, "values": {"sites": {"Na": {"Vzz_1e21_V_per_m2": -0.29, "asymmetry": 0.0, "Vzz_axis": "along c (towards a neighbouring O)", "isotope": "23Na", "quadrupole_coupling_size_MHz": 0.736, "highest_NQR_line_MHz": 0.368}, "Tl1": {"Vzz_1e21_V_per_m2": 3.46, "asymmetry": 0.0}, "Tl2": {"Vzz_1e21_V_per_m2": -24.8, "asymmetry": 0.0}, "Rh": {"Vzz_1e21_V_per_m2": 5.58, "asymmetry": 0.61}, "O1": {"Vzz_1e21_V_per_m2": 3.01, "asymmetry": 0.0, "isotope": "17O", "quadrupole_coupling_size_MHz": 1.86, "highest_NQR_line_MHz": 0.559}, "O2": {"Vzz_1e21_V_per_m2": -4.75, "asymmetry": 0.0, "isotope": "17O", "quadrupole_coupling_size_MHz": 2.94, "highest_NQR_line_MHz": 0.882}, "O3": {"Vzz_1e21_V_per_m2": -6.62, "asymmetry": 0.52, "isotope": "17O", "quadrupole_coupling_size_MHz": 4.1, "highest_NQR_line_MHz": 1.17}, "O4": {"Vzz_1e21_V_per_m2": -4.75, "asymmetry": 0.86, "isotope": "17O", "quadrupole_coupling_size_MHz": 2.94, "highest_NQR_line_MHz": 0.796}}}, "ground_state": {"method": "r²SCAN", "program": "dft", "energy_above_hull_meV_per_atom": 44, "magnetic_order": "none"}, "notes_on_the_results": {"notes": ["At Tl1, Tl2, Rh, O1, O2, O3 and O4, a coarser mesh of k-points may change the gradient by up to a quarter, or by 0.04 × 10²¹ V/m² where it is small.", "Where the asymmetry is near 1, Vzz's sign and axis say little.", "The remaining notes are on the crystal's structure and ground state.", "The ground state's bands, in r²SCAN, touch or overlap only slightly, and that functional can close a real gap.", "Spin–orbit coupling takes the ground state's density of states at the Fermi level from 0.09 to 0.06 per eV per atom."]}, "run_times": {"this_property": ["r²SCAN single point with electric field gradients (14 atoms, 10×10×10 k-mesh): 27 s on 16 vCPUs (Intel Xeon).", "r²SCAN single point with electric field gradients (14 atoms, 448 k-points): 36 s on 4 vCPUs (Intel Xeon).", "Together these used 9.6 vCPU-minutes."]}}